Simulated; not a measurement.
{"formula": "RbRhSeS", "space_group": "R3m", "property": "refractive index and optical absorption", "method": {"name": "r²SCAN by independent particles, moved to HSE06's gap, without excitons, local fields, phonons or spin–orbit coupling", "program": "dft", "known_error": "In our tests on 54 crystals with direct gaps over 1.2 eV, it missed the refractive index measured below the gap by 3% on average, while Abbe numbers were about a quarter too high, and absorption near the edge was often only half the measured."}, "notes": ["The onsets share the error of HSE06's gap. In our tests on 13 compounds of Ru, Rh or Os without moments, to which it gave under 2.3 eV, HSE06's gap was always wider than the measured one, by 0.35 eV on average.", "Coordinates of k are in the reciprocal axes of the conventional cell.", "The remaining notes are on the crystal's structure and ground state.", "The gap in r²SCAN is typically 20 to 30% too narrow, by our tests."], "values": {"refractive_index_at_long_wavelengths": 2.94, "electronic_permittivity": 8.62, "refractive_index_at_589_nm": 3.63, "refractive_index_at_589_nm_by_polarisation": {"across c": 3.9, "along c": 3.02}, "birefringence_at_long_wavelengths": 0.6, "birefringence_at_589_nm": 0.882, "abbe_number": null, "onset_of_direct_absorption_at_1_per_μm_eV": 2.14, "onset_above_band_gap_eV": 0.16, "onset_of_direct_absorption_at_10_per_μm_eV": 2.41, "direct_absorption_at_589_nm_per_μm": 0, "efficiency_of_an_ideal_solar_cell_0.5_μm_thick_by_direct_absorption_percent": 17.8}, "structure": {"cell": {"a": 3.791, "c": 21.77}, "sites": [["Rb", "3a", 0, 0, 0], ["Rh", "3a", 0, 0, 0.491], ["Se", "3a", 0, 0, 0.2138], ["S", "3a", 0, 0, 0.7731]], "relaxed_in": "r²SCAN", "starting_structure": "a calculated one from the Open Quantum Materials Database"}, "ground_state": {"method": "r²SCAN", "program": "dft", "energy_above_hull_meV_per_atom": 7, "magnetic_order": "none"}, "notes_on_the_results": {"notes": ["Every transition is moved up by 0.78 eV, which makes the least direct gap 2.12 eV, as in HSE06. The band gap in HSE06 is 1.98 eV, and without phonons nothing is absorbed between the two.", "The transition across r²SCAN's least direct gap, at a point near k = (0.23, 0, 0.83), is weak: its Kane energy 2|p|²/m is 0.32 eV, as a mean over polarisations (0.12 across c and 0.72 along c). The first transition at that point whose mean Kane energy is 1 eV or more lies 0.49 eV higher.", "The polarisations' onsets lie close together: their spread, from where one reaches 1 per μm to where all do, is 0.06 eV.", "Up to 9 eV, the mean ε₂, smoothed by 0.1 eV, has peaks of 14 at 3.2 eV, 7.1 at 5.8 eV and 5.7 at 7.0 eV.", "The mean index rises by 0.7962 from 656 to 486 nm, for an Abbe number of 3.3, which doesn't count, since the crystal absorbs at or near those wavelengths.", "Sunlight (AM1.5G) offers 15.1 mA/cm² above the band gap of 1.98 eV, of which a film 500 nm thick on a mirror, with no reflection at its front, absorbs 11.6 by direct transitions. With only the radiative loss of a perfect absorber with that gap, a film's efficiency would be 17.8%."]}, "run_times": {"this_property": ["HSE06 single point with band energies (4 atoms, 196 k-points, bands at 3 k-points): 26 s on 16 vCPUs (Intel Xeon).", "r²SCAN single point with independent-particle optics (4 atoms, 242 k-points, 121-point k-mesh for the optics, 47 bands, k·p interpolation between the k-points): 23 s on 4 vCPUs (Intel Xeon).", "r²SCAN single point with independent-particle optics (4 atoms, 242 k-points, 1 k-point for the optics, 12 empty bands): 11 s on 4 vCPUs (Intel Xeon).", "Together these used 9.2 vCPU-minutes."]}}